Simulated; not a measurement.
{"formula": "VSe2", "space_group": "P-3m1", "property": "relaxed structure and ground state", "method": {"name": "r²SCAN+D3", "program": "dft", "in_general": "The crystal is relaxed with density functional theory in a plane-wave PAW code, using r²SCAN+D3, with spin. That is r²SCAN, a meta-GGA functional, with the D3(BJ) correction for dispersion forces. DFT starts from a learned potential's guess (PET-MAD or PET-OMat) where that lies near the starting structure, and from the starting structure too where the guess goes far. A few collinear magnetic orders are tried wherever a moment survives, and the relaxation keeps the starting symmetry unless such an order lowers it. All this is at 0 K, for perfectly ordered crystals, without zero-point energy, spin–orbit coupling or a Hubbard U. D3 adds an attraction between pairs of atoms, whose strength goes by their elements and their numbers of neighbours. It is used with Becke–Johnson damping and without its three-body term. D4 has one, but its pair terms differ too, since they depend on charges and have other fitted numbers. In the binding between layers, chains or molecules, that difference outweighed the triples in about half of 38 crystals that we compared. For some elements the pairs' strength can change abruptly with the number of neighbours, which put steps of up to 75 meV per atom in the energies of their measured crystals as we scaled the cells. Such steps turned up with Cr, Mn, Fe, Co, Ni, Ge, Mo, Tc, Ru, Pd, In, Sn, W, Re, Tl and Pb, though seldom with some of them.", "caveats": ["In our tests, without D3, r²SCAN made most magnetic metals' net moments too large, a few by over half. A weak moment can be several times too large, and even a large one may not be real.", "The ground state's runs didn't search the filling of the open d or f shell, so a state of lower energy, perhaps with a gap, may have been missed."]}, "notes": ["In our tests, without D3, r²SCAN made most magnetic metals' net moments too large, a few by over half. A weak moment can be several times too large, and even a large one may not be real."], "caution": "Some of these results are doubtful; see the notes after them.", "structure": {"cell": {"a": 3.4, "c": 6.085}, "sites": [["V", "1a", 0, 0, 0], ["Se", "2d", "1/3", "2/3", 0.2513]], "relaxed_in": "r²SCAN+D3", "starting_structure": "a calculated one from the Materials Project", "before_relaxation": {"space_group": "P-3m1", "cell": {"a": 3.426, "c": 6.35}, "sites": [["V", "1a", 0, 0, 0], ["Se", "2d", "1/3", "2/3", 0.2413]]}}, "values": {"volume_Å3_per_atom": 20.31, "density_g_per_cm3": 5.69, "formation_energy_eV_per_atom": -0.83, "band_gap_eV": 0.0, "magnetic_order": "ferromagnetic", "net_spin_moment_μB_per_formula_unit": 1.08, "largest_atomic_spin_moment_μB": 1.23}, "notes_on_the_results": {"notes": ["Relaxed VSe₂: space group P-3m1, 3 atoms in the primitive cell, 20.31 Å³ per atom, 5.69 g/cm³", "Neighbours: V has 6 Se at 2.49 Å [VSe₆ octahedron, angles 86 to 94°]. Se has 3 V at 2.49 Å. The shortest V–V distance is 3.40 Å.", "The strongest bonds, judged by their lengths, form layers, and the shortest contact between those is Se–Se at 3.61 Å.", "DFT ends in this structure both from the starting structure and from a learned potential's guess.", "Formation energy: −0.830 eV per atom, from bcc V (space group Im-3m) and trigonal Se (space group P3_121).", "Magnetism: undecided, since the lowest states are too close to rank with confidence. One has opposed spins and no net moment, and the results here are for another, which is ferromagnetic, with a net moment of 1.08 μB per formula unit (μ₀M = 0.206 T). The moments within atomic spheres, whose radii are about 0.4 of each atom's shortest bond and so grow with it, are V 1.23, Se −0.13 μB.", "This is the lowest state found from nine collinear starts. On the structure relaxed from parallel spins, rougher runs with fewer k-points give the states these energies in meV per V, by the share of V–V pairs that are opposed: parallel, 0; none at 3.40 Å, none at 5.89 Å and all at 6.08 Å, +3.3; 2/3 at 3.40 Å, 2/3 at 5.89 Å and none at 6.08 Å, +41; 2/3 at 3.40 Å, 2/3 at 5.89 Å and all at 6.08 Å, +43. With each relaxed and with the full k-points, the best other state lies 3.3 meV per V higher. The list leaves out further states, from +46 up.", "Band gap (r²SCAN+D3): none, so it is a metal. The density of states at the Fermi level, averaged over about 0.1 eV, is 0.45 per eV per atom. Its spin polarisation is 83%, in favour of the majority spin."]}, "run_times": {"this_calculation": ["r²SCAN+D3 single point, 8 runs: from 3 s (3 atoms, 196 k-points, spin-polarised) to 8 s (6 atoms, 300 k-points, spin-polarised, light settings) on 4 vCPUs (AMD EPYC), summing to 41 s.", "r²SCAN+D3 single point, 4 runs (12 atoms, 216 k-points, spin-polarised, light settings): 6 to 35 s each on 16 vCPUs, summing to 82 s.", "r²SCAN+D3 relaxation, 3 runs (3 atoms, spin-polarised): from 8 s (726 k-points, 3 steps) to 20 s (576 k-points, 9 steps) on 4 vCPUs (AMD EPYC), summing to 39 s.", "r²SCAN+D3 relaxation, 9 runs (spin-polarised): from 10 s (6 atoms, 288 k-points, 6 steps) to 2.5 min (12 atoms, 1,152 k-points, 6 steps) on 16 vCPUs, summing to 5.7 min.", "r²SCAN+D3 single point with band energies (3 atoms, 4,608 k-points, bands at 401 k-points, spin-polarised): 16 s on 16 vCPUs (Intel Xeon).", "s-dftd3, D3 dispersion energies at several volumes (3 atoms): 1 s on 4 vCPUs (Intel Xeon).", "Together these used 2.0 vCPU-hours."]}}